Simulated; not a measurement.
{"formula": "Hf4Ir2Cu3", "space_group": "P-3m1", "property": "electric field gradients and quadrupole couplings", "method": {"name": "r²SCAN", "program": "dft", "known_error": "These runs use's own PAW data, which differ from the ground state's."}, "notes": ["The gradients are for atoms at rest. Vzz is the tensor's principal value of largest size. A coupling is the size of eQVzz/h, for the isotope's tabulated quadrupole moment Q (Stone, IAEA, INDC(NDS)-0833, 2021). A site's number counts its element's sites in the structure's order.", "Spin–orbit coupling is left out, which can move the gradients at and beside Hf and Ir. In our tests it moved some heavy elements' by next to nothing, and Bi's in Bi₂Se₃ by over half."], "structure": {"cell": {"a": 4.412, "c": 9.062}, "sites": [["Hf", "2c", 0, 0, 0.3368], ["Hf", "2d", "1/3", "2/3", 0.113], ["Ir", "2d", "1/3", "2/3", 0.8098], ["Cu", "1a", 0, 0, 0], ["Cu", "2d", "1/3", "2/3", 0.5075]], "relaxed_in": "r²SCAN", "starting_structure": "a calculated one from the Alexandria database"}, "values": {"sites": {"Hf1": {"Vzz_1e21_V_per_m2": -4.21, "asymmetry": 0.0, "isotope": "177Hf", "quadrupole_coupling_size_MHz": 343, "highest_NQR_line_MHz": 73.4}, "Hf2": {"Vzz_1e21_V_per_m2": 9.22, "asymmetry": 0.0, "isotope": "177Hf", "quadrupole_coupling_size_MHz": 752, "highest_NQR_line_MHz": 161}, "Ir": {"Vzz_1e21_V_per_m2": 4.72, "asymmetry": 0.0, "Vzz_axis": "along c (along its bonds to Cu and Hf)", "isotope": "191Ir", "quadrupole_coupling_size_MHz": 93.2, "highest_NQR_line_MHz": 46.6}, "Cu1": {"Vzz_1e21_V_per_m2": -1.3, "asymmetry": 0.0, "isotope": "63Cu", "quadrupole_coupling_size_MHz": 6.94, "highest_NQR_line_MHz": 3.47}, "Cu2": {"Vzz_1e21_V_per_m2": 2.86, "asymmetry": 0.0, "isotope": "63Cu", "quadrupole_coupling_size_MHz": 15.2, "highest_NQR_line_MHz": 7.62}}}, "ground_state": {"method": "r²SCAN", "program": "dft", "energy_above_hull_meV_per_atom": 105, "magnetic_order": "none"}, "notes_on_the_results": {"notes": ["By Löwdin's projections in the DFT code, Ir's d orbitals hold 8.01 electrons, and dxy + dx²−y² − (dxz + dyz)/2 − dz² is −0.01, with z along the axis of Vzz. These counts move charge from anions to cations, so they compare only between sites with like neighbours, and to about 0.03 electron. A positive imbalance makes Vzz more positive, but uneven p orbitals, which aren't counted, often outweigh it.", "The gradient at Ir is less sure than the known error says.", "At Hf1, Hf2, Cu1 and Cu2, a coarser mesh of k-points may change the gradient by up to a quarter, or by 0.04 × 10²¹ V/m² where it is small."]}, "run_times": {"this_property": ["r²SCAN single point with electric field gradients (9 atoms, 3,087 k-points): 3.0 min on 4 vCPUs (Intel Xeon).", "r²SCAN single point with electric field gradients on a coarser k-mesh as a check (9 atoms, 1,575 k-points): 2.3 min on 4 vCPUs (Intel Xeon).", "r²SCAN single point (9 atoms, 726 k-points): 33 s on 4 vCPUs (AMD EPYC).", "Together these used 23 vCPU-minutes."]}}